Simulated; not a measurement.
{"formula": "Cs2U3ReO12", "space_group": "R-3m", "property": "refractive index and optical absorption", "method": {"name": "r²SCAN+U by independent particles, moved to HSE06's gap, without excitons, local fields, phonons or spin–orbit coupling", "program": "dft", "known_error": "We have no test on magnets, and in our tests on 54 other crystals with direct gaps over 1.2 eV, it missed the refractive index measured below the gap by 3% on average."}, "notes": ["In a magnet one shift for all transitions is crude, and those within an ion's own shell, which colour many such crystals, are missing. With uranium, spin–orbit coupling could lower the edge by anything from almost nothing to about 1.2 eV, and no value from this spectrum is corrected for that. If p, d or f levels of uranium and Re form a band edge, spin–orbit coupling mixes them, which can brighten a weak or forbidden transition, though not one that parity forbids, and can shrink the spread between polarisations. r²SCAN+U misplaces the f levels of uranium, so the transitions from or to them are unreliable.", "Spin–orbit coupling, which is left out, splits a partly filled f shell, and may change the gap and this spectrum markedly.", "The onsets share the error of HSE06's gap. We have no test on such magnets, and in our tests on four magnetic dioxides of actinides HSE06 missed the measured gap by 0.3 eV on average.", "The remaining notes are on the crystal's structure and ground state.", "The ground state's moments on uranium are the spins alone, without the orbital moments that spin–orbit coupling brings. The real moments on uranium, and their order, may be quite different, or they may vanish.", "In our tests on UO₂, CeO₂ and CeF₃, the gap in r²SCAN+U was about 1 to 3 eV too narrow (against the measured gaps in Chen and Kaltsoyannis, J. Phys. Chem. C 126, 11426, 2022; Lukens et al., Chemical Science, 2023; and Itoh et al., Journal of Luminescence, 2009).", "With spin–orbit coupling a gap in r²SCAN+U is usually too narrow, so it needn't be nearer the real one than the gap without.", "r²SCAN+U can choose the wrong magnetic order, or give one to a crystal that really has none."], "caution": "The crystal's structure or ground state is in some doubt; see the notes after the results.", "values": {"refractive_index_at_long_wavelengths": 2.06, "electronic_permittivity": 4.23, "refractive_index_at_589_nm": 2.15, "refractive_index_at_589_nm_by_polarisation": {"across c": 2.15, "along c": 2.13}, "birefringence_at_long_wavelengths": 0.034, "birefringence_at_589_nm": 0.027, "abbe_number": null, "onset_of_direct_absorption_at_1_per_μm_eV": 3.53, "onset_above_band_gap_eV": 1.19, "onset_of_direct_absorption_at_10_per_μm_eV": 4.08, "direct_absorption_at_589_nm_per_μm": 0, "efficiency_of_an_ideal_solar_cell_0.5_μm_thick_by_direct_absorption_percent": 2.1}, "structure": {"cell": {"a": 7.87, "c": 18.891}, "sites": [["Cs", "6c", 0, 0, 0.3766], ["U", "9d", 0.5, 0, 0.5], ["Re", "3a", 0, 0, 0], ["O", "18h", 0.1127, 0.8873, 0.9439], ["O", "18h", 0.1281, 0.8719, 0.1928]], "relaxed_in": "r²SCAN+U (U = 1 eV on uranium)", "starting_structure": "a calculated one from the Alexandria database"}, "ground_state": {"method": "r²SCAN+U", "program": "dft", "energy_above_hull_meV_per_atom": 40, "magnetic_order": "antiferromagnetic", "kind_of_order_is_decided_in_this_method": false}, "notes_on_the_results": {"notes": ["Every transition is moved up by 1.09 eV, which makes the least direct gap 2.35 eV, as in HSE06. That is also its band gap.", "The transition across r²SCAN+U's least direct gap is forbidden or nearly so: its Kane energy 2|p|²/m is under 0.01 eV. The first transition at that point whose mean Kane energy is 1 eV or more lies 1.96 eV higher.", "Direct absorption that is under 1 per μm, but can still matter in a thick piece, begins at the least direct gap of 2.35 eV.", "Some polarisation reaches 1 per μm at 3.51 eV, and at 3.62 eV all of them do, a spread of 0.11 eV. By axis, it is first reached at 3.61 eV across c and 3.51 eV along c.", "Up to 9 eV, the mean ε₂, smoothed by 0.1 eV, has peaks of 5.6 at 4.6 eV and 3.1 at 7.3 eV.", "The mean index rises by 0.0678 from 656 to 486 nm, for an Abbe number of 16.9, which doesn't count, since the crystal absorbs at or near those wavelengths.", "Sunlight (AM1.5G) offers 8.2 mA/cm² above the band gap of 2.35 eV, of which a film 500 nm thick on a mirror, with no reflection at its front, absorbs 1.1. With only the radiative loss of a perfect absorber with that gap, a film's efficiency would be 2.1%.", "The remaining notes are on the crystal's structure and ground state.", "The magnetic order is undecided, since the lowest states are too close to rank with confidence.", "The gap depends on the order: in r²SCAN+U and on the same k-points, another state, with a net moment of 1.0 μB per formula unit, has a gap that is 0.05 eV narrower.", "The ground state's band edges weren't searched for again with spin–orbit coupling, so its gap with that may be too wide."]}, "run_times": {"this_property": ["HSE06 single point with band energies, with its SCF unconverged (36 atoms, 15 k-points, bands at 8 k-points, spin-polarised): 4.1 min on 32 vCPUs (Intel Xeon).", "HSE06 single point with band energies, 2 runs (36 atoms, 15 k-points, bands at 8 k-points, spin-polarised): 25 to 28 min each on 32 vCPUs (Intel Xeon).", "PBEsol+U single point, 2 runs (36 atoms, 4 k-points, spin-polarised): 56 to 82 s each on 4 vCPUs (Intel Xeon).", "PBEsol+U search for the lowest filling of the orbitals (36 atoms, 4 k-points, spin-polarised, light settings): 2.8 min on 4 vCPUs (Intel Xeon).", "r²SCAN+U single point with independent-particle optics, 2 runs (36 atoms, 64 k-points, spin-polarised): 80 s (1 k-point for the optics, 131 empty bands) and 4.1 h (214 empty bands, k·p interpolation between the k-points) on 16 vCPUs.", "Together these used 96 vCPU-hours."]}}